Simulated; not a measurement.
{"about": "The threshold displacement energy is the least kinetic energy that one atom of a crystal has to be given for a defect to be left behind. It decides which ions and electrons damage the crystal in plasma etching, ion implantation and electron microscopy, and it depends strongly on the direction of the kick.", "case": "N on a threefold axis, bonded to 3 Si, in Si3N4 (β-Si₃N₄ structure), kicked in one direction (about 3° off [0 0 0 1], 87° from pointing at a bonded neighbour)", "series": ["Displacing N on a threefold axis, bonded to 3 Si, in Si3N4 (β-Si₃N₄ structure), as the kick's direction (indexed in hexagonal axes) changes", "Displacing an atom X on a threefold axis, bonded to 3 A, in crystals A3X4 of the β-Si₃N₄ structure, with the kick's direction fixed (about 3° off [0 0 0 1], 87° from pointing at a bonded neighbour), as the crystal changes"], "method": "Born–Oppenheimer molecular dynamics in r²SCAN, in VASP (plane waves to 400 eV, the PAW files Si_GW, N_GW_new, the Γ point alone, no spin, and Gaussian smearing of 0.1 eV), in a cell of 182 atoms at the lattice constants of r²SCAN. One atom of the relaxed crystal is given the kick, and our own velocity Verlet integrator moves the atoms on VASP's forces. Friction on the half of the atoms that lie farthest from the kick stands in for the rest of the crystal. A trajectory ends once every atom is back on a site of its own element, though not necessarily its first one, or once the damage has stopped changing. What is left is then relaxed, and counts as damage if an atom is still out of place and the cell lies over 0.5 eV above the perfect one. The kick is raised in strides of 20%, or more while no atom gets far, and the first stride that leaves damage is halved. Where an atom first went over 1.8 bonds and came back, at under two thirds of the threshold, the kicks 9.5% on either side are tried too.", "limits": "The nuclei are classical and start at rest, with no thermal or zero-point motion, which would blur the threshold. The electrons stay in their lowest state without spin, so excited states and doping play no part. The cell as a whole is neutral, though a vacancy and an interstitial in it can take opposite charges. Damage counts as lasting if it's still there at the end, however small the barrier to its healing, so much of it may not survive at room temperature. A stronger kick doesn't always leave more damage, and a narrow window of damage can be missed between the kicks that were tried, or below them.", "tests_of_the_method": "The cell's size, the friction and the rules for ending a trajectory were tested without DFT, on 180 thresholds in eight classical models of Si, diamond, SiC, GaN, CdTe, quartz and MgO, against longer runs in cells of about 4,000 atoms with no friction, and with the damage relaxed in both. Of the thresholds for any damage, 60% were the same and 86% within 20%, but 8% differed by over a factor of 1.5, and those for a vacancy and an interstitial did about as well. In the same models a search in steps of 9.5% found a lower window of damage in a tenth of the cases, a median 30% lower. The PAW files' errors at short range are from two free atoms' energy in r²SCAN, in VASP at 400 eV, less that with all electrons, in PySCF. Of 24 relaxed vacancy–interstitial pairs that were drawn at random (in Al2O3, AlN, GaAs, Ge, MgO, Si3N4, SiC, SiGe, SiO2), and run for 0.5 ps at about 250 K, 24 lasted. ", "lab_check": "In crystals of this sort these thresholds haven't been checked against measurements. In oxides, the same method's least thresholds for O came out 60% and 72% under two measured ones.", "crystal_in_r²SCAN": {"name": "Si3N4 (β-Si₃N₄ structure)", "axes_in_which_directions_are_indexed_Å": {"a": [7.602, 0.0, 0.0], "b": [-3.801, 6.584, 0.0], "c": [0.0, 0.0, 2.905]}, "volume_per_atom_Å³": 10.39, "masses_Da": {"Si": 28.08, "N": 14.01}, "shortest_distance_between_the_supercell's_images_Å": 13.2, "the_struck_atom's_bonds_Å": {"Si": [1.73, 1.73, 1.73]}, "the_struck_atom's_Bader_charge": -2.31, "mean_Bader_charges": {"Si": 3.08, "N": -2.31}}, "direction": {"name": "about 3° off [0 0 0 1], 87° from pointing at a bonded neighbour", "unit_vector": [-0.052, 0.007, 0.999], "atoms_near_its_line": [{"element": "N", "ahead_Å": 2.9, "aside_Å": 0.15}, {"element": "Si", "ahead_Å": 2.99, "aside_Å": 1.58}]}, "threshold_displacement_energy_in_r²SCAN": {"for_any_lasting_damage": {"eV": 16.4, "between_eV": [15.7, 17.2]}, "for_a_vacancy_and_an_interstitial": {"eV": 16.4, "between_eV": [15.7, 17.2]}, "about": "Each is the middle of the two kicks that it lies between. The second needs an empty site: one that is left over when as many sites as possible are each given an atom of their own, within 0.8 of their shortest bond, or 0.65 for an atom of another element that has a nearer site. The second is usually sought up to three times the first, or 153 eV. The first also counts switched bonds and swapped atoms, if they cost over 0.5 eV. Either counts damage among any of the crystal's elements, and not only the struck one."}, "kicks_tried_in_r²SCAN": [{"kick_eV": 11.9, "outcome": "no damage: the crystal healed", "farthest_move_of_the_struck_atom_Å": 1.85, "most_kinetic_energy_of_another_atom_eV": 0.8, "fs": 120, "steps": 64, "drift_in_energy_as_percent_of_the_kick": 1.7}, {"kick_eV": 14.3, "outcome": "no damage: the crystal healed", "farthest_move_of_the_struck_atom_Å": 2.24, "most_kinetic_energy_of_another_atom_eV": 2.3, "fs": 219, "steps": 105, "drift_in_energy_as_percent_of_the_kick": 1.8}, {"kick_eV": 15.7, "outcome": "no damage: the crystal healed", "farthest_move_of_the_struck_atom_Å": 2.51, "most_kinetic_energy_of_another_atom_eV": 3.7, "fs": 201, "steps": 108, "drift_in_energy_as_percent_of_the_kick": 1.6}, {"kick_eV": 17.2, "outcome": "damage (empty sites: 1 N; atoms between sites or sharing one: 2 N)", "farthest_move_of_the_struck_atom_Å": 2.87, "most_kinetic_energy_of_another_atom_eV": 5.1, "stored_energy_eV": 10.86, "fs": 286, "steps": 105, "drift_in_energy_as_percent_of_the_kick": 1.2}], "course_of_the_weakest_damaging_kick_in_r²SCAN": {"kick_eV": 17.2, "columns": ["fs", "the struck atom's distance from its site, Å", "its kinetic energy, eV", "the cell's potential energy, eV"], "rows": [[2.94, 0.45, 16.08, 1.12], [3.7, 0.56, 15.41, 1.79], [5.27, 0.78, 13.57, 3.58], [7.85, 1.11, 10.12, 6.88], [11.98, 1.55, 6.76, 9.8], [17.49, 1.96, 1.38, 12.73], [26.35, 2.06, 0.0, 12.17], [38.47, 2.09, 0.17, 14.29], [57.77, 2.65, 0.3, 14.68], [88.42, 2.86, 0.02, 13.18], [131.01, 2.54, 0.04, 13.68], [195.22, 2.42, 0.09, 13.13]], "highest_potential_energy": {"eV": 15.13, "as_percent_of_the_kick": 88, "fs": 78.6, "the_struck_atom's_distance_from_its_site_Å": 2.8}, "most_kinetic_energy_of_another_atom": {"element": "N", "eV": 5.08, "fs": 22.2}, "closest_approaches_Å": {"N–N": 1.21, "N–Si": 1.63, "Si–Si": 2.74}, "error_of_the_PAW_files_for_two_free_atoms_that_close_as_percent_of_the_kick": {"N–N": 0.4, "N–Si": 0.1}}, "what_it_leaves_in_r²SCAN": {"kick_eV": 17.2, "the_struck_atom_ends": "on another site of its own element, 2.7 Å from its start", "empty_sites": [{"element": "N", "from_the_struck_atom's_site_Å": 0.0}], "atoms_out_of_place": 2, "those_atoms": [{"atom": "another N (number 20)", "moved_Å": 2.06, "nearest_site": "N", "from_that_site_Å": 0.85, "from_the_nearest_empty_site_or_its_periodic_image_Å": 4.96, "shares_that_site_with_number": 34, "neighbours_Å": [["N", 1.64], ["Si", 1.86], ["Si", 1.86], ["Si", 1.86]]}, {"atom": "another N (number 34)", "moved_Å": 0.79, "nearest_site": "N", "from_that_site_Å": 0.79, "from_the_nearest_empty_site_or_its_periodic_image_Å": 6.6, "shares_that_site_with_number": 20, "neighbours_Å": [["N", 1.64], ["Si", 1.83], ["Si", 1.84], ["Si", 1.84]]}], "atoms_that_took_a_like_atom's_site": 1, "stored_energy_eV": 10.86, "stored_as_percent_of_the_kick": 63}, "energies_by_method": {"about": "Single points in VASP, without spin, on the r²SCAN structures from the kick of 17.2 eV, each less the perfect cell's energy in the same method. They show how far the methods agree on the energies behind the threshold, and aren't thresholds themselves.", "potential_energy_of_its_highest_frame": {"r²SCAN": {"eV": 15.13}, "PBEsol": {"eV": 13.72, "percent_over_r²SCAN": -9.3}, "RPBE": {"eV": 14.06, "percent_over_r²SCAN": -7.0}, "HSE06": {"eV": 15.02, "percent_over_r²SCAN": -0.7}, "with_other_settings": {"r²SCAN on four k-points": {"eV": 15.14, "percent_over_r²SCAN": 0.1}}, "the_methods_agree_on_its_sign": true}, "energy_stored_in_the_relaxed_damage": {"r²SCAN": {"eV": 10.86}, "PBEsol": {"eV": 9.64, "percent_over_r²SCAN": -11.2}, "RPBE": {"eV": 9.87, "percent_over_r²SCAN": -9.2}, "HSE06": {"eV": 10.85, "percent_over_r²SCAN": -0.1}, "with_other_settings": {"r²SCAN on four k-points": {"eV": 10.87, "percent_over_r²SCAN": 0.1}}, "the_methods_agree_on_its_sign": true}, "spin": "In r²SCAN, a start from parallel moments on the atoms around the damage finds no lower state with spin."}, "projectiles_from_r²SCAN's_threshold_for_any_damage": {"about": "The least energy with which each could hand a free atom of this element 16.4 eV, in one head-on collision. These aren't a real ion's thresholds: it loses energy on its way in and pushes on several atoms at once, but in a compound can hand on more by way of another element's atom.", "ions_eV": {"H": 65.5, "He": 23.7, "B": 16.7, "F": 16.8, "Ar": 21.3, "As": 30.9, "Xe": 47.1}, "electron_keV": 95.7}, "structures": {"about": "Lengths are in Å, positions are Cartesian, and atoms are counted from 0.", "primitive_cell": {"symbols": ["Si", "Si", "Si", "Si", "Si", "Si", "N", "N", "N", "N", "N", "N", "N", "N"], "cell": [[7.6021, 0.0, 0.0], [-3.8011, 6.5836, 0.0], [0.0, 0.0, 2.9051]], "positions": [[-1.592, 5.0628, 2.1788], [5.3931, 1.5208, 0.7263], [3.5885, 3.9102, 0.7263], [0.2125, 2.6735, 2.1788], [1.3795, 5.431, 2.1788], [2.4215, 1.1527, 0.7263], [0.0, 4.3891, 2.1788], [3.8011, 2.1945, 0.7263], [2.3935, 0.2036, 2.1788], [1.4075, 6.38, 0.7263], [-2.428, 4.6126, 0.7263], [6.229, 1.9711, 2.1788], [2.7806, 4.409, 2.1788], [1.0204, 2.1746, 0.7263]]}, "struck_atom_of_the_primitive_cell": 6, "supercell_in_primitive_vectors": [[2, 1, 0], [1, -1, 1], [1, 0, -4]], "struck_atom_of_the_supercell": {"number": 6, "starts_at": [0.0, 4.389, 2.179]}, "supercell_after_the_kick_of_17.2_eV": {"symbols": ["Si", "Si", "Si", "Si", "Si", "Si", "N", "N", "N", "N", "N", "N", "N", "N", "Si", "Si", "Si", "Si", "Si", "Si", "N", "N", "N", "N", "N", "N", "N", "N", "Si", "Si", "Si", "Si", "Si", "Si", "N", "N", "N", "N", "N", "N", "N", "N", "Si", "Si", "Si", "Si", "Si", "Si", "N", "N", "N", "N", "N", "N", "N", "N", "Si", "Si", "Si", "Si", "Si", "Si", "N", "N", "N", "N", "N", "N", "N", "N", "Si", "Si", "Si", "Si", "Si", "Si", "N", "N", "N", "N", "N", "N", "N", "N", "Si", "Si", "Si", "Si", "Si", "Si", "N", "N", "N", "N", "N", "N", "N", "N", "Si", "Si", "Si", "Si", "Si", "Si", "N", "N", "N", "N", "N", "N", "N", "N", "Si", "Si", "Si", "Si", "Si", "Si", "N", "N", "N", "N", "N", "N", "N", "N", "Si", "Si", "Si", "Si", "Si", "Si", "N", "N", "N", "N", "N", "N", "N", "N", "Si", "Si", "Si", "Si", "Si", "Si", "N", "N", "N", "N", "N", "N", "N", "N", "Si", "Si", "Si", "Si", "Si", "Si", "N", "N", "N", "N", "N", "N", "N", "N", "Si", "Si", "Si", "Si", "Si", "Si", "N", "N", "N", "N", "N", "N", "N", "N"], "cell": [[11.4032, 6.5836, 0.0], [11.4032, -6.5836, 2.9051], [7.6021, 0.0, -11.6204]], "positions": [[-1.6, 5.06, 2.18], [5.4, 1.53, 0.72], [3.58, 3.9, 0.72], [0.22, 2.67, 2.19], [1.37, 5.43, 2.18], [2.42, 1.15, 0.73], [0.0, 4.39, 4.84], [3.8, 2.19, 0.73], [2.38, 0.2, 2.17], [1.38, 6.36, 0.73], [-2.41, 4.61, 0.73], [6.23, 1.98, 2.18], [2.74, 4.39, 2.19], [1.02, 2.2, 0.73], [6.0, 5.06, -6.53], [13.0, 1.52, -7.99], [11.18, 3.9, -7.97], [7.82, 2.67, -6.53], [8.98, 5.44, -6.53], [10.03, 1.14, -7.99], [7.6, 4.39, -4.48], [11.4, 2.19, -8.0], [10.0, 0.19, -6.55], [9.0, 6.38, -8.0], [5.17, 4.61, -8.0], [13.83, 1.97, -6.54], [10.37, 4.4, -6.53], [8.62, 2.18, -8.0], [6.07, 5.03, -3.64], [13.0, 1.52, -5.08], [11.17, 3.9, -5.07], [7.82, 2.75, -3.64], [8.91, 5.4, -3.64], [10.03, 1.14, -5.09], [7.6, 4.39, -2.84], [11.4, 2.19, -5.09], [10.02, 0.19, -3.63], [9.06, 6.41, -5.09], [5.12, 4.65, -5.09], [13.83, 1.97, -3.63], [10.34, 4.37, -3.63], [8.62, 2.12, -5.09], [6.0, 5.06, -0.73], [13.0, 1.52, -2.18], [11.17, 3.9, -2.18], [7.83, 2.67, -0.73], [8.98, 5.45, -0.73], [10.02, 1.14, -2.18], [7.6, 4.4, -0.57], [11.41, 2.19, -2.18], [10.01, 0.2, -0.72], [9.07, 6.41, -2.18], [5.12, 4.65, -2.18], [13.83, 1.97, -0.72], [10.37, 4.4, -0.72], [8.62, 2.12, -2.18], [6.01, 5.06, 2.18], [13.0, 1.52, 0.72], [11.18, 3.9, 0.72], [7.82, 2.67, 2.18], [8.98, 5.43, 2.18], [10.02, 1.15, 0.72], [7.6, 4.39, 2.22], [11.41, 2.19, 0.73], [10.0, 0.2, 2.18], [9.04, 6.39, 0.74], [5.15, 4.63, 0.74], [13.84, 1.95, 2.18], [10.38, 4.4, 2.18], [8.62, 2.16, 0.74], [13.6, 5.06, -6.53], [20.6, 1.52, -7.99], [18.79, 3.91, -7.99], [15.42, 2.68, -6.53], [16.58, 5.44, -6.53], [17.63, 1.15, -7.99], [15.2, 4.4, -6.53], [19.01, 2.19, -7.98], [17.62, 0.19, -6.53], [16.63, 6.39, -7.99], [12.76, 4.62, -7.99], [21.44, 1.96, -6.54], [17.98, 4.41, -6.54], [16.22, 2.17, -7.98], [13.6, 5.06, -3.63], [20.6, 1.53, -5.09], [18.79, 3.92, -5.08], [15.42, 2.67, -3.63], [16.58, 5.44, -3.63], [17.63, 1.15, -5.07], [15.2, 4.39, -3.63], [19.01, 2.2, -5.09], [17.61, 0.2, -3.63], [16.62, 6.39, -5.08], [12.76, 4.61, -5.08], [21.43, 1.98, -3.65], [17.98, 4.41, -3.63], [16.23, 2.17, -5.08], [13.6, 5.06, -0.73], [20.61, 1.53, -2.18], [18.79, 3.91, -2.18], [15.42, 2.67, -0.73], [16.58, 5.44, -0.73], [17.64, 1.15, -2.17], [15.2, 4.39, -0.73], [19.01, 2.2, -2.19], [17.64, 0.19, -0.73], [16.62, 6.39, -2.18], [12.76, 4.61, -2.18], [21.43, 2.0, -0.73], [17.98, 4.41, -0.73], [16.23, 2.17, -2.18], [13.61, 5.05, 2.17], [20.61, 1.53, 0.72], [18.79, 3.91, 0.72], [15.42, 2.66, 2.17], [16.59, 5.43, 2.18], [17.64, 1.14, 0.72], [15.21, 4.38, 2.17], [19.01, 2.2, 0.73], [17.61, 0.2, 2.18], [16.61, 6.38, 0.73], [12.77, 4.61, 0.72], [21.43, 2.0, 2.18], [18.0, 4.42, 2.18], [16.23, 2.17, 0.72], [21.22, 5.06, -6.54], [28.2, 1.53, -7.99], [26.39, 3.9, -7.99], [23.03, 2.67, -6.54], [24.18, 5.43, -6.54], [25.23, 1.15, -7.99], [22.81, 4.38, -6.54], [26.61, 2.2, -7.98], [25.2, 0.2, -6.54], [24.22, 6.38, -7.99], [20.38, 4.6, -7.99], [29.04, 2.02, -6.53], [25.59, 4.41, -6.54], [23.83, 2.17, -7.99], [21.22, 5.06, -3.63], [28.2, 1.53, -5.07], [26.38, 3.9, -5.09], [23.02, 2.67, -3.64], [24.18, 5.43, -3.64], [25.23, 1.15, -5.08], [22.81, 4.39, -3.63], [26.61, 2.19, -5.09], [25.2, 0.2, -3.63], [24.22, 6.38, -5.09], [20.38, 4.61, -5.09], [29.03, 1.99, -3.63], [25.57, 4.4, -3.65], [23.83, 2.17, -5.09], [21.21, 5.06, -0.73], [28.2, 1.54, -2.17], [26.38, 3.91, -2.18], [23.02, 2.68, -0.73], [24.18, 5.43, -0.73], [25.22, 1.15, -2.18], [22.8, 4.39, -0.71], [26.6, 2.19, -2.18], [25.19, 0.2, -0.72], [24.22, 6.38, -2.18], [20.38, 4.62, -2.18], [29.03, 2.02, -0.72], [25.56, 4.39, -0.73], [23.82, 2.17, -2.18], [21.21, 5.07, 2.17], [28.2, 1.54, 0.72], [26.38, 3.91, 0.72], [23.01, 2.68, 2.17], [24.19, 5.43, 2.17], [25.22, 1.16, 0.73], [22.8, 4.39, 2.24], [26.6, 2.19, 0.73], [25.18, 0.21, 2.18], [24.22, 6.37, 0.73], [20.38, 4.62, 0.73], [29.03, 1.99, 2.18], [25.57, 4.39, 2.18], [23.82, 2.18, 0.73]]}}, "run_times": ["r²SCAN relaxation of the crystal's own cell in VASP (14 atoms): 129 s on 16 vCPUs (Intel Xeon).", "r²SCAN relaxation in VASP (182 atoms): 429 s on 32 vCPUs (AMD EPYC).", "a leg of a r²SCAN trajectory in VASP, 8 runs (182 atoms): 697 to 3,687 s each on 32 vCPUs (AMD EPYC).", "r²SCAN relaxation after a trajectory, in VASP (182 atoms): 528 s on 32 vCPUs (AMD EPYC).", "single points in VASP (r²SCAN, PBEsol, RPBE), 3 runs (182 atoms): 247 to 2,126 s each on 32 vCPUs (AMD EPYC).", "single point in VASP (r²SCAN), 4 runs (182 atoms): 202 to 482 s each on 32 vCPUs (AMD EPYC).", "single points in VASP (r²SCAN, HSE06), 3 runs (182 atoms): 1,318 to 1,402 s each on 32 vCPUs (AMD EPYC).", "r²SCAN single point in VASP, with Bader's charges by critic2 (182 atoms): 214 s on 32 vCPUs (AMD EPYC)."]}